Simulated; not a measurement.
{"formula": "La8MgZn2", "space_group": "C2/m", "property": "orbital make-up of the electronic states", "method": {"name": "r²SCAN, with Löwdin's projections of the states", "program": "our DFT code", "known_error": "In our tests on 61 crystals, our DFT code and VASP agreed within 0.05 eV on a centre and 1 point on a share nine times in ten, but another choice of orbitals often changes a share by 10 to 60% of itself, and typically moves a centre by 0.1 eV, or by 0.3 for an early metal's d and 0.7 for a metal's p."}, "notes": ["Our DFT code projects the states on free atoms' orbitals, made orthogonal by Löwdin's method, and our own script averages over energy, so counts and shares are approximate.", "A shell's centre is the mean energy of the middle 80% of its filled states, over all its element's atoms, and its marks are the means around their 10% and 90% points. Its count includes its share of the bonds, so a formally empty shell has one too.", "In our tests against measurement (in arXiv:1505.05245 and arXiv:2007.11150), r²SCAN put the d states of Zn and Cd 1.6 to 3.2 eV too high.", "Energies are from the Fermi level, and states are counted down to −12 eV, or −17 for La 5d and Zn 3d. A shell may have gaps between its marks, so its centre is a mean and needn't be a level. Weight in a distant band can pull a mark far out, and the centre too.", "Densities of states are of both spins, and are converged to about 5%, except beside narrow peaks and in dips. Those at the Fermi level are averaged over about 0.1 eV, so beside a steep edge they take in its tail.", "The rest of the states lies in shells that aren't named, such as most elements' outer s, or in no orbital, as between the atoms. Most metals' empty p shells aren't projected on, so their neighbours' counts and shares take in part of that weight.", "The d shell of La is wide enough to take in part of the neighbours' states, so its weight in the filled states and at the Fermi level can be too high.", "The f shell of La is empty in the free atom, so its count is mixed in from other states, and its weight in the filled states and at the Fermi level depends much on the projection."], "values": {"filled_shells": {"La 5d": {"electrons_per_atom": 2.4, "centre_eV": -1.03, "lower_mark_eV": -2.8, "upper_mark_eV": -0.2}, "La 4f": {"electrons_per_atom": 0.1, "centre_eV": -0.68, "lower_mark_eV": -2.1, "upper_mark_eV": -0.1}, "Zn 3d": {"electrons_per_atom": 9.9, "centre_eV": -7.14, "lower_mark_eV": -7.2, "upper_mark_eV": -7.1}}, "states_at_the_fermi_level_per_eV_per_atom": 0.97, "mean_states_per_eV_per_atom_in_ranges_from_the_fermi_level": {"−1.5 to 0 eV": 1.15, "−0.3 to 0 eV": 1.08, "0 to 0.3 eV": 1.04, "0 to 1.5 eV": 1.5}, "shares_at_the_fermi_level_percent": {"La 5d": 74, "La 4f": 9, "the rest": 17}, "states_at_the_fermi_level_per_eV_per_atom_of_its_element": {"La 5d": 0.99, "La 4f": 0.11, "Zn 3d": 0.013}}, "structure": {"cell": {"a": 16.814, "b": 5.542, "c": 8.887, "beta": 120.65}, "sites": [["La", "4i", 0.1024, 0, 0.46], ["La", "4i", 0.1853, 0, 0.9622], ["La", "4i", 0.3518, 0, 0.7829], ["La", "4i", 0.4274, 0, 0.2718], ["Mg", "2a", 0, 0, 0], ["Zn", "4i", 0.2702, 0, 0.373]], "relaxed_in": "r²SCAN", "starting_structure": "a calculated one from the Alexandria database"}, "ground_state": {"method": "r²SCAN", "program": "our DFT code", "energy_above_hull_meV_per_atom": 31, "magnetic_order": "none"}, "notes_on_the_results": {"notes": ["Within 1.5 eV of the Fermi level the density of states, per eV and atom and averaged over about 0.1 eV, is highest (2.46) at the upper end of that range. Within 1.5 eV of the Fermi level it is lowest (0.97) at the Fermi level."]}, "run_times": {"this_property": ["Our DFT code, r²SCAN single point with density of states (11 atoms, 245 k-points, 1,521-point k-mesh for the density of states): 1.8 min on 16 vCPUs (AMD EPYC)."]}}